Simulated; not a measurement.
{"capacitor": "A film of polar (Pca2₁) HfO₂ (001), 8 cation planes thick, at the polar bulk's lattice, between Mo(110) electrodes, with 1 O added for each outermost cation at the top face", "model": "It's a periodic stack at 0 K, which starts as one domain with abrupt, coherent interfaces, though the search may move their outermost anions. One slab of the electrode joins the film's top to the next image's bottom, which shorts the capacitor. The cell's area is 78.5 Å², each plane has 6 of the film's cations, and the electrodes are strained onto it. Unless a change is named, the film starts stoichiometric, with each face ending in half of a plane of O, one for each outermost cation. Polarisation is counted from the cubic fluorite's, with every O kept between its two planes of cations.", "method": "Plane-wave PAW DFT in VASP 6.6.1 at 520 eV, with 2 irreducible k-points, Gaussian smearing of 0.15 eV and no spin. For each face the learned potential PET-MAD proposed structures, from a basin-hopping search of the registry and the outermost atoms' places, at one orientation of the electrode. Where it found several low ones, they were ranked by three DFT steps each, in a film of 6 cation planes whose middle was held as in the bulk. The whole stack's atoms and its third cell vector were then relaxed in r²SCAN+rVV10, with PET-MAD proposing the steps. Every other method is a single point on that structure. A barrier is the distance from the Fermi level to the film's band edge, extrapolated to its outermost cations along the straight line of the electrostatic potential at its middle's atoms, whose slope is the field. In a polar (001) fluorite that line is fitted with a tail from each face, which falls to 31% a plane, so its field is the one that the middle would have without the faces' distortions. r²SCAN+rVV10's edges are those of a crystal that repeats the film's middle, on a Γ-centred mesh and without spin–orbit coupling. Each other method's edges are those, moved by its difference from r²SCAN+rVV10 in the bulk. r²SCAN+rVV10, PBEsol, LDA and RPBE, whose gaps are too small, are each self-consistent in the whole stack, as is TASK, whose gap is wider. The values with HSE06's edges keep r²SCAN+rVV10's potential and Fermi level in the stack. The polarisation is the Berry phase of the crystal that repeats the middle, and the displacement field adds the electrons' response to the film's field, by PBEsol's optical permittivity. A layer's offset is null where it lacks a fifth or more of the bulk's anions. A contact is a pair within 1.2 times the sum of its covalent radii, and isn't a bond where anions lie between two metals.", "known_errors": "These ideal interfaces miss our marks against measured ones, which are rough, oxidised and full of defects. Our 52 barriers with HSE06's edges are a mean of 0.6 eV (28%) off, counting three that we couldn't calculate as wholly wrong, and their changes between electrodes 0.47 eV (94%), with 71% of signs right. In GaN the Fermi level always came out too near the valence band, by up to 1.2 eV. In our own tests, HSE06 in the whole stack differed from its edges alone by a mean of 0.15 eV, and by up to 0.7 (25%). An electrode twice as thick moved two stacks' barriers by up to 0.07 eV (3%), and Quantum ESPRESSO matched VASP's PBEsol barriers to a mean of 0.01 eV (under 1%). The barriers' changes on switching also miss our mark. Eight are a mean of 0.7 eV (130%) from measured ones, which is worse than guessing no change. SrRuO₃'s screening length on BaTiO₃ is 2.1 and 3.4 times two measured ones. An electrode twice as thick moved two stacks' changes by 0.05 eV (14 and 10%). The four built-in voltages that we checked against measurements were a mean of 1.3 V (about 190%) off, and two had the wrong sign. These energies have no measured values to be checked against. Faces of nearly the same energy can have very different barriers, and the search can miss a lower one. Between HfO₂, Hf₀.₅Zr₀.₅O₂ and ZrO₂ on one electrode, beyond the usual shift between those films, 30% of the barriers differed by over 0.25 eV (14% of their mean), and the worst by 2.5 eV, which can reverse the change on switching. So such a difference may come from the face that was found, and not from the film or electrode.", "numerical_checks": {"polarised_upwards": "The relaxation took 8 DFT points, and left a largest force of 0.019 eV/Å. With the faces' tails fitted, r²SCAN+rVV10's voltage across the film, as the top's barrier less the bottom's, is 0.04 V, where a plain line gives 0.01. A single point with spin ended with no moment over 0.05 µB. A finer k-mesh moves PBEsol's barriers by up to 0.009 eV (0.2% of its gap), and the voltage across the film from 0.039 to 0.034 V (by 11%).", "polarised_downwards": "The relaxation took 4 DFT points, and left a largest force of 0.029 eV/Å. With the faces' tails fitted, r²SCAN+rVV10's voltage across the film, as the top's barrier less the bottom's, is 0.01 V, where a plain line gives 0.20. A single point with spin ended with no moment over 0.05 µB. A finer k-mesh moves PBEsol's barriers by up to 0.039 eV (0.9% of its gap), and the voltage across the film from -0.051 to -0.089 V (by 75%)."}, "doubts": ["Some of these results are doubtful; see the notes after them."], "the_film's_bulk": {"lattice": "stress-free", "atoms_in_its_cell": 12, "that_cell's_r²SCAN+rVV10_edges_A": [5.221, 5.012, 5.035], "angles_deg": [90.0, 90.0, 90.0], "gaps_eV": {"r²SCAN+rVV10": 4.95, "PBEsol": 4.36, "LDA": 4.28, "RPBE": 4.54, "TASK": 5.82, "HSE06": 6.12}, "the_polar_phase's_r²SCAN+rVV10_polarisation_across_the_film_uC_per_cm2": 54.8, "its_PBEsol_optical_permittivity": 5.0}, "the_electrodes": {"crystal": "bcc Mo", "face": "Mo(110)", "r²SCAN+rVV10_bulk_a_b_c_A": [3.14, 3.14, 3.14], "principal_strains_to_fit_the_film_percent": [2.1, 0.3], "atomic_planes": 5, "atoms_in_its_first_plane": {"Mo": 11}}, "on_switching": {"about": "Each polarity has its own lowest interfaces, so these include any change in their bonding or registry, which a real electrode may not follow. The effective screening length is ε₀ times the barrier's change over the displacement field's, and is negative where that bonding outweighs the imperfect screening.", "the_bottom_electrode": {"electron_barrier_with_the_polarisation_pointing_away_less_towards_it_eV": {"r²SCAN+rVV10": -0.45, "PBEsol": -0.43, "LDA": -0.43, "RPBE": -0.43, "TASK": -0.48, "the_methods_agree_in_sign": "yes", "PBEsol_on_a_finer_k-mesh": -0.47}, "r²SCAN+rVV10_effective_screening_length_A": -0.036}, "the_top_electrode": {"electron_barrier_with_the_polarisation_pointing_away_less_towards_it_eV": {"r²SCAN+rVV10": 0.42, "PBEsol": 0.34, "LDA": 0.34, "RPBE": 0.36, "TASK": 0.52, "the_methods_agree_in_sign": "yes", "PBEsol_on_a_finer_k-mesh": 0.35}, "r²SCAN+rVV10_effective_screening_length_A": 0.034}, "built-in_voltage_as_the_top's_electron_barrier_less_the_bottom's_interpolated_to_no_displacement_field_V": {"r²SCAN+rVV10": 0.03, "PBEsol": -0.01, "LDA": 0.0, "RPBE": 0.01, "TASK": 0.08, "the_methods_agree_in_sign": "too close to tell"}, "mean_of_the_two_electron_barriers_upwards_less_downwards_eV": {"r²SCAN+rVV10": -0.43, "PBEsol": -0.38, "LDA": -0.38, "RPBE": -0.4, "TASK": -0.5, "the_methods_agree_in_sign": "yes"}, "energy_polarised_upwards_less_downwards_J_per_m2": {"r²SCAN+rVV10": -0.34, "PBEsol": -0.3, "LDA": -0.35, "RPBE": -0.2, "the_methods_agree_in_sign": "yes", "PBEsol_on_a_finer_k-mesh": -0.33}, "r²SCAN+rVV10_voltage_on_the_top_electrode_that_would_make_both_equally_stable_to_first_order_V": 0.31}, "what_the_change_does": {"about": "These are against the same capacitor with no change. The changed face was searched afresh, so they include any change in its reconstruction or registry, which can outweigh a small change's own effect. The O comes from O₂ at 0 K, with no zero-point energy or correction of the molecule's binding.", "without_the_change": "It stays polar, with 105% of the bulk's polarisation across its middle.", "polarised_upwards": {"outcome": "It stays polar, with 100% of the bulk's polarisation across its middle.", "shift_of_the_top's_electron_barrier_eV": {"r²SCAN+rVV10": -0.47, "PBEsol": -0.45, "LDA": -0.43, "RPBE": -0.45, "TASK": -0.48, "the_methods_agree_in_sign": "yes"}, "energy_of_the_change_eV_for_each_atom_added": {"r²SCAN+rVV10": -4.34, "PBEsol": -4.02, "LDA": -4.53, "RPBE": -3.36, "the_methods_agree_in_sign": "yes", "PBEsol_on_a_finer_k-mesh": -4.06}}, "polarised_downwards": {"outcome": "It stays polar, with 100% of the bulk's polarisation across its middle.", "shift_of_the_top's_electron_barrier_eV": {"r²SCAN+rVV10": 0.39, "PBEsol": 0.32, "LDA": 0.33, "RPBE": 0.34, "TASK": 0.51, "the_methods_agree_in_sign": "yes"}, "energy_of_the_change_eV_for_each_atom_added": {"r²SCAN+rVV10": -4.06, "PBEsol": -3.77, "LDA": -4.25, "RPBE": -3.2, "the_methods_agree_in_sign": "yes", "PBEsol_on_a_finer_k-mesh": -3.79}}}, "polarised_upwards": {"outcome": "It stays polar, with 100% of the bulk's polarisation across its middle.", "between_the_outermost_cation_planes_A": 17.62, "barriers_at_the_bottom_and_top_eV": {"HSE06's edges on r²SCAN+rVV10's line-up": {"for_electrons": [2.29, 2.33], "for_holes": [3.83, 3.79]}, "r²SCAN+rVV10": {"for_electrons": [1.87, 1.91], "for_holes": [3.08, 3.04]}, "PBEsol": {"for_electrons": [1.6, 1.64], "for_holes": [2.77, 2.73]}, "LDA": {"for_electrons": [1.52, 1.57], "for_holes": [2.77, 2.72]}, "RPBE": {"for_electrons": [1.72, 1.76], "for_holes": [2.83, 2.78]}, "TASK": {"for_electrons": [2.32, 2.39], "for_holes": [3.5, 3.44]}, "PBEsol_on_a_finer_k-mesh": {"for_electrons": [1.59, 1.63], "for_holes": [2.77, 2.74]}}, "upward_field_in_the_film_MV_per_cm": {"r²SCAN+rVV10": 0.2, "PBEsol": 0.2, "LDA": 0.3, "RPBE": 0.2, "TASK": 0.3}, "r²SCAN+rVV10_in_the_middle": {"upward_polarisation_of_its_structure_at_no_field_uC_per_cm2": 54.6, "upward_displacement_field_uC_per_cm2": 54.7, "strain_across_the_film_percent": 0.0}, "r²SCAN+rVV10_cation_planes_from_the_bottom": {"height_A": [0.0, 2.49, 5.02, 7.54, 10.06, 12.58, 15.1, 17.62], "cations'_offset_above_their_layer's_anions_A": [null, 0.27, 0.29, 0.29, 0.29, 0.29, 0.29, 0.27], "that_offset_in_the_bulk_A": [0.29, 0.29, 0.29, 0.29, 0.29, 0.29, 0.29, 0.29], "states_at_the_Fermi_level_per_eV_and_cation": [0.099, 0.0046, 0.00028, 2e-05, 1.5e-05, 0.00023, 0.003, 0.047], "cations'_mean_Bader_charge_e": [2.44, 2.66, 2.66, 2.66, 2.66, 2.66, 2.65, 2.58]}, "r²SCAN+rVV10_interfaces": {"bottom": {"outermost_cations_to_the_electrode's_first_plane_A": 2.78, "that_plane's_buckling_A": 0.27, "outermost_non-metals'_heights_beyond_those_cations_A": {"O": [1.13, 1.17, 1.21, 1.31, 1.33, 1.47]}, "contacts_from_the_film_to_the_electrode": [{"pair": "O–Mo", "per_nm2": 19.1, "shortest_and_mean_A": [2.07, 2.19]}, {"pair": "Hf–Mo", "per_nm2": 28.0, "shortest_and_mean_A": [2.93, 3.43]}], "Bader_charge_of_the_electrode's_nearer_half_e_per_nm2": 3.03, "outermost_non-metals'_mean_Bader_charges_e": {"O": -1.25}, "search": "PET-MAD relaxed 192 structures, and DFT tried 4. In J/m² over the chosen one they had 0.00, 0.05, 0.14, 0.19 in r²SCAN+rVV10, roughly, and 0.00, 0.03, 0.08, 0.10 on PET-MAD."}, "top": {"outermost_cations_to_the_electrode's_first_plane_A": 2.73, "that_plane's_buckling_A": 0.54, "outermost_non-metals'_heights_beyond_those_cations_A": {"O": [0.64, 0.66, 0.77, 0.81, 0.9, 1.01, 1.06, 1.09, 1.17, 1.23, 1.29, 1.3]}, "contacts_from_the_film_to_the_electrode": [{"pair": "O–Mo", "per_nm2": 31.8, "shortest_and_mean_A": [2.05, 2.22]}, {"pair": "Hf–Mo", "per_nm2": 28.0, "shortest_and_mean_A": [2.94, 3.38]}], "Bader_charge_of_the_electrode's_nearer_half_e_per_nm2": 6.98, "outermost_non-metals'_mean_Bader_charges_e": {"O": -1.23}, "search": "PET-MAD relaxed 192 structures, and DFT tried 4. In J/m² over the chosen one they had 0.01, 0.00, 0.15, 0.11 in r²SCAN+rVV10, roughly, and -0.08, 0.00, 0.15, 0.15 on PET-MAD."}}, "r²SCAN+rVV10_structure": {"formula": "O102Hf48Mo55", "cell_A": [[5.221, 0.0, 0.0], [0.0, 15.035, 0.0], [-0.443, 0.433, 31.847]], "only_these_atoms_are_printed": "those from 0.7 Å inside the outermost cations' planes to 3.7 Å outside", "atoms_x_y_z_A": "Mo 3.37 3.05 -2.94; Mo 0.64 4.57 -2.93; Mo 2.07 11.32 -2.88; Mo 3.85 0.53 -2.84; Mo 4.86 10.00 -2.82; Mo 2.38 8.49 -2.74; Mo 0.95 1.77 -2.73; Mo 1.51 14.28 -2.72; Mo 2.95 5.79 -2.69; Mo 5.15 7.10 -2.67; Mo 4.32 12.62 -2.67; O 1.30 9.94 -1.47; O 3.34 14.14 -1.33; O 4.06 8.70 -1.31; O 0.72 3.36 -1.21; O 3.29 4.20 -1.17; O 0.64 13.29 -1.13; Hf 5.04 4.89 -0.06; Hf 5.04 14.97 -0.02; Hf 2.41 2.63 -0.02; Hf 2.43 12.64 -0.02; Hf 2.58 7.54 0.03; Hf 5.09 9.99 0.09; O 0.81 6.60 0.60; O 3.38 10.98 0.70; Hf 0.15 2.57 17.59; Hf 2.80 4.92 17.59; Hf 0.22 7.63 17.60; Hf 2.80 14.95 17.62; Hf 0.25 12.62 17.64; Hf 2.85 9.92 17.67; O 3.72 1.57 18.26; O 1.28 11.03 18.28; O 1.20 5.92 18.39; O 1.13 0.96 18.43; O 3.91 11.58 18.52; O 3.87 6.56 18.63; O 1.90 8.34 18.68; O 4.31 4.08 18.71; O 4.52 9.08 18.78; O 1.86 13.39 18.85; O 1.62 3.47 18.91; O 4.46 14.27 18.92; Mo 2.23 6.68 20.08; Mo 0.97 14.74 20.23; Mo 0.18 5.07 20.24; Mo 3.78 12.92 20.31; Mo 4.30 10.44 20.35; Mo 1.47 11.78 20.36; Mo 3.62 0.89 20.37; Mo 3.16 3.49 20.38; Mo 0.85 2.18 20.42; Mo 4.67 7.70 20.47; Mo 1.97 9.16 20.62"}}, "polarised_downwards": {"outcome": "It stays polar, with 100% of the bulk's polarisation across its middle.", "between_the_outermost_cation_planes_A": 17.55, "barriers_at_the_bottom_and_top_eV": {"HSE06's edges on r²SCAN+rVV10's line-up": {"for_electrons": [2.74, 2.75], "for_holes": [3.39, 3.38]}, "r²SCAN+rVV10": {"for_electrons": [2.31, 2.33], "for_holes": [2.64, 2.63]}, "PBEsol": {"for_electrons": [2.03, 1.97], "for_holes": [2.35, 2.4]}, "LDA": {"for_electrons": [1.95, 1.9], "for_holes": [2.35, 2.39]}, "RPBE": {"for_electrons": [2.15, 2.12], "for_holes": [2.4, 2.43]}, "TASK": {"for_electrons": [2.81, 2.91], "for_holes": [3.03, 2.92]}, "PBEsol_on_a_finer_k-mesh": {"for_electrons": [2.06, 1.98], "for_holes": [2.31, 2.4]}}, "upward_field_in_the_film_MV_per_cm": {"r²SCAN+rVV10": 0.1, "PBEsol": -0.3, "LDA": -0.2, "RPBE": -0.2, "TASK": 0.6}, "r²SCAN+rVV10_in_the_middle": {"upward_polarisation_of_its_structure_at_no_field_uC_per_cm2": -54.6, "upward_displacement_field_uC_per_cm2": -54.6, "strain_across_the_film_percent": -0.1}, "r²SCAN+rVV10_cation_planes_from_the_bottom": {"height_A": [0.0, 2.48, 4.98, 7.49, 10.01, 12.53, 15.05, 17.55], "cations'_offset_above_their_layer's_anions_A": [null, -0.3, -0.29, -0.29, -0.29, -0.29, -0.28, -0.31], "that_offset_in_the_bulk_A": [-0.29, -0.29, -0.29, -0.29, -0.29, -0.29, -0.29, -0.29], "states_at_the_Fermi_level_per_eV_and_cation": [0.15, 0.0064, 0.00052, 3.5e-05, 8.6e-06, 9.8e-05, 0.0014, 0.03], "cations'_mean_Bader_charge_e": [2.31, 2.65, 2.66, 2.66, 2.66, 2.66, 2.66, 2.64]}, "r²SCAN+rVV10_interfaces": {"bottom": {"outermost_cations_to_the_electrode's_first_plane_A": 2.59, "that_plane's_buckling_A": 0.37, "outermost_non-metals'_heights_beyond_those_cations_A": {"O": [0.3, 0.32, 0.45, 0.48, 0.55, 0.87]}, "contacts_from_the_film_to_the_electrode": [{"pair": "O–Mo", "per_nm2": 8.9, "shortest_and_mean_A": [2.06, 2.13]}, {"pair": "Hf–Mo", "per_nm2": 28.0, "shortest_and_mean_A": [2.83, 3.24]}], "Bader_charge_of_the_electrode's_nearer_half_e_per_nm2": -0.24, "outermost_non-metals'_mean_Bader_charges_e": {"O": -1.26}, "search": "PET-MAD relaxed 192 structures, and DFT tried 4. In J/m² over the chosen one they had 0.02, 0.00, 0.07, 0.08 in r²SCAN+rVV10, roughly, and -0.02, 0.00, 0.01, 0.01 on PET-MAD."}, "top": {"outermost_cations_to_the_electrode's_first_plane_A": 3.1, "that_plane's_buckling_A": 0.36, "outermost_non-metals'_heights_beyond_those_cations_A": {"O": [1.11, 1.26, 1.31, 1.34, 1.41, 1.64, 1.77, 1.8, 1.81, 1.85, 1.87, 1.89]}, "contacts_from_the_film_to_the_electrode": [{"pair": "O–Mo", "per_nm2": 36.9, "shortest_and_mean_A": [1.96, 2.13]}, {"pair": "Hf–Mo", "per_nm2": 17.8, "shortest_and_mean_A": [3.1, 3.51]}], "Bader_charge_of_the_electrode's_nearer_half_e_per_nm2": 9.68, "outermost_non-metals'_mean_Bader_charges_e": {"O": -1.15}, "search": "PET-MAD relaxed 192 structures, and DFT tried 3. In J/m² over the chosen one they had 0.00, 0.18, 0.18 in r²SCAN+rVV10, roughly, and 0.00, 0.14, 0.15 on PET-MAD."}}, "r²SCAN+rVV10_structure": {"formula": "O102Hf48Mo55", "cell_A": [[5.221, 0.0, 0.0], [0.0, 15.035, 0.0], [1.172, 3.627, 31.984]], "only_these_atoms_are_printed": "those from 0.7 Å inside the outermost cations' planes to 3.7 Å outside", "atoms_x_y_z_A": "Mo 4.93 11.95 -2.79; Mo 2.57 10.63 -2.75; Mo 1.12 3.78 -2.67; Mo 1.51 1.05 -2.64; Mo 0.77 6.51 -2.63; Mo 3.67 5.16 -2.60; Mo 3.82 2.38 -2.57; Mo 1.96 13.29 -2.54; Mo 4.45 14.79 -2.46; Mo 0.33 9.35 -2.44; Mo 3.06 7.80 -2.42; O 3.69 3.75 -0.87; O 1.05 3.90 -0.55; O 1.82 13.30 -0.48; O 4.38 14.35 -0.45; O 0.50 9.32 -0.32; O 3.12 8.09 -0.30; Hf 2.43 5.21 -0.05; Hf 5.09 2.42 -0.01; Hf 5.05 7.45 0.00; Hf 2.52 0.08 0.01; Hf 5.18 12.56 0.02; Hf 2.44 9.96 0.03; O 4.53 3.48 16.86; O 1.91 4.09 16.89; O 1.87 14.11 16.92; Hf 0.15 10.17 17.46; Hf 2.77 12.33 17.50; Hf 0.09 0.01 17.55; Hf 0.20 5.18 17.57; Hf 2.75 7.50 17.59; Hf 2.86 2.44 17.62; O 4.04 11.11 18.66; O 1.42 11.44 18.81; O 3.80 0.83 18.86; O 1.28 6.82 18.89; O 3.91 5.93 18.96; O 0.52 9.17 19.19; O 1.48 1.96 19.32; O 3.80 3.37 19.35; O 3.08 8.68 19.36; O 1.08 4.56 19.40; O 0.44 14.22 19.42; O 3.04 13.15 19.44; Mo 1.71 10.15 20.50; Mo 0.10 6.07 20.54; Mo 2.89 4.77 20.58; Mo 1.37 12.71 20.59; Mo 4.17 11.61 20.61; Mo 3.27 1.89 20.65; Mo 3.82 14.49 20.65; Mo 0.36 3.21 20.67; Mo 4.60 8.80 20.74; Mo 2.29 7.39 20.74; Mo 0.91 0.61 20.85"}}, "notes_on_the_results": {"doubts": ["A finer k-mesh moves one of its differences of energy by 0.25 eV a cell (by 1%), as is shown beside it."]}, "run_times": ["r²SCAN+rVV10 relaxation of the film's bulk crystal in VASP (12 atoms): 678 s on 32 vCPUs (AMD EPYC).", "r²SCAN+rVV10, PBEsol, LDA, RPBE, TASK band edges of the film's bulk crystal in VASP (12 atoms): 100 s on 32 vCPUs (AMD EPYC).", "HSE06 band edges of the film's bulk crystal in VASP (12 atoms): 1,671 s on 32 vCPUs (AMD EPYC).", "r²SCAN+rVV10 Berry phases and PBEsol optical permittivity of the film's bulk crystal in VASP (12 atoms): 1,045 s on 32 vCPUs (AMD EPYC).", "r²SCAN+rVV10 relaxation of an electrode's bulk crystal in VASP (2 atoms): 164 s on 16 vCPUs (AMD EPYC).", "r²SCAN+rVV10 relaxation and single points of a molecule in VASP (2 atoms): 313 s on 16 vCPUs (AMD EPYC).", "search for an interface's structure with the learned potential PET-MAD, 4 runs (127 to 133 atoms): 603 to 998 s each on 32 vCPUs (AMD EPYC, Intel Xeon).", "first relaxation of a capacitor with the learned potential PET-MAD, 17 runs (163 to 205 atoms): 16 to 91 s each on 8 vCPUs (AMD EPYC, Intel Xeon).", "r²SCAN+rVV10 relaxation of a capacitor in VASP, with steps from PET-MAD, 17 runs (163 to 205 atoms): 1,225 to 6,716 s each on 32 vCPUs (AMD EPYC, Intel Xeon).", "r²SCAN+rVV10 single point of a capacitor in VASP, with Bader charges by critic2, 3 runs (199 to 205 atoms): 1,339 to 1,857 s each on 32 vCPUs (AMD EPYC).", "PBEsol, LDA, RPBE single points of a capacitor in VASP, 3 runs (199 to 205 atoms): 1,665 to 2,130 s each on 32 vCPUs (AMD EPYC).", "PBEsol single point of a capacitor in VASP, 3 runs (199 to 205 atoms): 932 to 1,607 s each on 32 vCPUs (AMD EPYC, Intel Xeon).", "r²SCAN+rVV10 single point of a capacitor with spin in VASP, 3 runs (199 to 205 atoms): 2,649 to 4,422 s each on 32 vCPUs (AMD EPYC, Intel Xeon).", "TASK single point of a capacitor in VASP, 3 runs (199 to 205 atoms): 1,252 to 2,090 s each on 32 vCPUs (AMD EPYC, Intel Xeon).", "r²SCAN+rVV10 band edges and Berry phase of a crystal that repeats the film's middle in VASP, 3 runs (12 atoms): 83 to 93 s each on 32 vCPUs (AMD EPYC)."]}